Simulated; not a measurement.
{"formula": "La6WO12", "space_group": "R-3", "property": "Seebeck coefficient against doping and temperature", "of": {"carriers": "holes"}, "method": {"name": "Boltzmann equation at a constant relaxation time, on HSE06's bands with spin–orbit coupling, as our own script fitted them to its levels and r²SCAN's", "program": "The DFT code and BoltzTraP2 26.3.1"}, "notes": ["BoltzTraP2 interpolated the bands from 75 k-points that symmetry leaves distinct, and misses further points near the edges by about 3 meV.", "Each mass is that of one parabolic band with as many holes and the same conductivity or Seebeck coefficient.", "The values without an axis are for grains of all orientations side by side.", "While one sign of carrier conducts, the coefficient depends on how the relaxation time changes with energy, and not on its length. The second set of values has scattering in proportion to the density of states, which in doped crystals missed measurements by more, nearly always falling short, and sometimes had the wrong sign.", "Doping only moves the Fermi level in the static crystal's bands, which is crude at 10²¹ per cm³. Phonon drag and polarons are left out, and whether the crystal can be so doped or so heated isn't calculated.", "The remaining notes are on the crystal's structure and ground state.", "In a wide-gap oxide of Ti, V, Nb, Ta, Mo or W, the gap in r²SCAN is typically 0 to 15% below the measured edge of absorption, by our tests."], "caution": "Some of these results are doubtful; see the notes after them.", "structure": {"cell": {"a": 10.305, "c": 9.935}, "sites": [["La", "18f", 0.0477, 0.7916, 0.6487], ["W", "3a", 0, 0, 0], ["O", "18f", 0.0372, 0.8095, 0.4045], ["O", "18f", 0.04, 0.8649, 0.8937]], "relaxed_in": "r²SCAN", "starting_structure": "a calculated one from the Alexandria database"}, "values": {"net_doping_per_cm3": [1e+18, 1e+19, 1e+20, 1e+21], "seebeck_coefficient_microvolt_per_K": {"300 K": [784, 585, 387, 191], "600 K": [827, 628, 430, 230], "900 K": [848, 650, 451, 251]}, "seebeck_coefficient_with_scattering_by_density_of_states_microvolt_per_K": {"300 K": [758, 560, 363, 177], "600 K": [827, 628, 430, 233], "900 K": [852, 654, 455, 256]}, "seebeck_coefficient_by_axis_microvolt_per_K": {"a": {"300 K": [791, 593, 395, 199], "600 K": [829, 631, 432, 232], "900 K": [846, 648, 449, 248]}, "c": {"300 K": [749, 550, 352, 151], "600 K": [811, 613, 414, 218], "900 K": [859, 661, 463, 267]}}, "conductivity_over_relaxation_time_1e18_per_ohm_m_s": {"300 K": [0.0049, 0.049, 0.49, 4.5], "600 K": [0.0034, 0.034, 0.34, 3.3], "900 K": [0.0026, 0.026, 0.26, 2.5]}, "conductivity_over_relaxation_time_by_axis_1e18_per_ohm_m_s": {"a": {"300 K": [0.0061, 0.061, 0.6, 5.7], "600 K": [0.0045, 0.045, 0.44, 4.2], "900 K": [0.0034, 0.034, 0.34, 3.3]}, "c": {"300 K": [0.0026, 0.026, 0.25, 2.1], "600 K": [0.0014, 0.014, 0.14, 1.3], "900 K": [0.0011, 0.011, 0.11, 1.0]}}, "fermi_level_below_the_valence_band_top_eV": {"300 K": [-0.18, -0.13, -0.06, 0.0], "600 K": [-0.42, -0.3, -0.18, -0.05], "900 K": [-0.66, -0.48, -0.3, -0.11]}, "conductivity_mass_in_electron_masses": {"300 K": [5.7, 5.7, 5.8, 6.3], "600 K": [8.2, 8.2, 8.2, 8.7], "900 K": [11, 11, 11, 11]}, "seebeck_mass_in_electron_masses": {"300 K": [9.5, 9.5, 9.4, 8.9], "600 K": [6.6, 6.6, 6.6, 6.2], "900 K": [5.2, 5.2, 5.2, 4.9]}, "highest_power_factor_over_relaxation_time_1e10_W_per_m_K2_s": {"300 K": 16, "600 K": 17, "900 K": 16}, "doping_at_that_power_factor_per_cm3": {"300 K": 1e+21, "600 K": 1e+21, "900 K": 1e+21}, "seebeck_coefficient_at_that_power_factor_microvolt_per_K": {"300 K": 191, "600 K": 230, "900 K": 251}, "gap_of_these_bands_eV": 4.49}, "ground_state": {"method": "r²SCAN", "program": "dft", "energy_above_hull_meV_per_atom": 0, "magnetic_order": "none"}, "notes_on_the_results": {"notes": ["The holes are so heavy that they may hop rather than move in bands, which the calculation assumes.", "The bands are r²SCAN's, corrected by a fit to HSE06's own levels at 36 k-points. Near the edges the fit misses a point that is left out of it by about 2 meV, on average.", "The bands have a gap of 4.49 eV, against a gap of 3.49 eV in r²SCAN with spin–orbit coupling. HSE06 places f bands only roughly, so these results would be unreliable if the narrow f bands of La lay near a band edge, which this calculation doesn't tell.", "Within 0.3 eV of their top, the valence bands have maxima at a point near k = (0.1, 0.4, 0.05) (6 valleys), at the zone-boundary point k = (0.5, 0.5, 0) (3 valleys, 0.07 eV lower), at the zone-boundary point k = (0, 1, 0.5) (one valley, 0.18 eV lower), at a point near k = (0.03, 0.17, 0.02) (one valley, 0.21 eV lower) and further off at other points. Here k is in the reciprocal axes of the conventional cell. Valleys with a barrier of under 15 meV between them count as one.", "The highest power factor is sought among the dopings of 10¹⁷ to 10²¹ per cm³ that give the coefficient the carriers' own sign, and leave the Fermi level within 0.5 eV of the gap. At 300, 600 and 900 K it is still rising at one of those limits."], "on_the_method": {"known_error": "In our only tests with gaps over 1 eV in r²SCAN, on three oxides and TiCoSb, whose gaps reach 2.2 eV, it fell short of all 14 measured coefficients, typically by a third."}}, "run_times": {"this_property": ["r²SCAN+SOC single point with band energies, 4 runs (19 atoms, 54 k-points): from 24 s (bands at 19 k-points) to 57 s (bands at 70 k-points) on 16 vCPUs (AMD EPYC), summing to 2.4 min.", "Gaussian-process model of a hybrid's correction to the bands, 3 runs: 1 s each on 4 vCPUs (AMD EPYC), summing to 3 s.", "HSE06+SOC single point with band energies, 4 runs (19 atoms, 3×3×3 k-mesh, light settings): from 95 s (bands at 6 k-points) to 1.9 min (bands at 9 k-points) on 32 vCPUs (AMD EPYC), summing to 6.9 min.", "BoltzTraP2, band interpolation and Boltzmann transport (19 atoms, 18 bands, 75 irreducible k-points): 4 s on 4 vCPUs (AMD EPYC).", "BoltzTraP2, band interpolation and search for valleys (19 atoms, 18 bands, 75 irreducible k-points): 2 s on 4 vCPUs (AMD EPYC).", "Together these used 4.3 vCPU-hours."]}}